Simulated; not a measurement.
{"material": "amorphous Al₂O₃", "defect": "Au in place of Al", "method": "These results are calculated by density functional theory, in the hybrid HSE06 unless a key names another functional. The film is modelled by 6 periodic cells, with no surface, which were chosen from 8 for a low energy and a wide gap. First the learned potential PET-MAD-S 1.6 quenched them from the melt at about 60 K/ps, with springs to keep hot anions from pairing. r²SCAN then aged each by keeping whichever of over 100 local disturbances lowered it, and r²SCAN+rVV10 relaxed it to zero stress. Plain r²SCAN then relaxed its atoms once more. Each site is a random Al atom of a cell. The film only relaxes about the defect, and isn't melted or annealed with it, so an impurity that was there during growth may be bonded otherwise. Our plane-wave PAW DFT code relaxed each charge at fixed volume and spin, first in r²SCAN (500 eV) from distorted starts and from the neighbouring charges' structures, and then in HSE06 (450 eV) from the best of those, at the k-point (¼, ¼, ¼), with Γ too for the band edges. Spin–orbit coupling and zero-point motion are left out. Charged cells have Kumagai and Oba's correction, and vertical levels that of Gake et al., both in our own code, with the film's dielectric constants from perturbation theory in r²SCAN, at Γ in one to three of its cells.", "known_error": "In our tests, mostly on vacancies, H and main-group guests in oxides and nitrides, a site's thermodynamic level in HSE06 moved by 0.05 eV in VASP at the same structures (root mean square), by 0.2 in a cell four times as large, and by 0.2 with 60% more starts, which moved a mean of six sites by 0.1. Most hardly moved, and a few by 1 eV or more. Those starts moved HSE06's vertical levels by 0.4 eV, and formation energies in both HSE06 and r²SCAN by 0.2, apart from two sites in Si₃N₄. Where we compared them, HSE06's gaps of such cells lay from about 1.5 eV under measured ones (SiO₂ and AlN) to about 1 over (Nb₂O₅), so whether a level near an edge is in a real film's gap isn't settled.", "check_against_measurements": "In HSE06, eleven vertical levels in amorphous oxides were 0.9 eV from measured absorption, photoemission and detrapping energies (root mean square), which misses our bar of 0.6, though an absorption also has the attraction that these leave out. The error in a change was 1.2 eV, against 2.1 for predicting none. HSE06's thermodynamic levels in two silicate glasses failed against redox potentials in melts: under 80% of pairs were in order, and changes were worse than predicting none. A melt compensates each charge and these cells don't, and the errors follow the defect's charge, by about 1 eV for each unit.", "definitions": "A level is the Fermi level at which two relaxed charges are equal in energy, whatever barrier lies between them. A vertical level keeps the atoms of its first charge, and has no attraction between electron and hole. Each method's edges are its own highest filled and lowest empty levels of the same cell with nothing added. They can be tail states, and they and the film's own traps can lie on the miscoordinated atoms that a fast quench leaves. U is the level at which a charge gains an electron less that at which it loses one. It is given only at sites where every carrier is on or beside the defect, and the spin on the Au changes in both steps with no bond between anions made or broken, so its mean needn't be the difference of the mean levels. A carrier counts as spread if under about half of it lies in a sphere of 15 atoms' volume. So small a cell can't hold a shallow, hydrogen-like state. A state with no unpaired electron is spin-restricted. Each method has its own state of each charge, which is the lowest that it found, except that one with a spread carrier has to be 0.7 eV lower to count, and one with a carrier trapped elsewhere 0.5 eV. Charges that weren't tried can be lower, as the film itself can trap further carriers. A bond is any contact within 0.45 Å of the covalent radii's sum that no third atom bridges at over 80°. Formation energies have the Fermi level at the method's own valence edge, and exchange atoms with fcc Au and fcc Al. They leave out what the glass itself gained, where undoing the defect shows a gain. If the Au held all the change, its formal valence would be the charge plus 3. An atom's spin or share is that in its Voronoi cell.", "charges_tried": ["+1", "0", "−1", "−2"], "site": "5 of 6", "place_angstrom": [9.18, 9.46, 0.87], "bonds_of_the_Al_that_was_there_in_r2scan": "O at 1.74, O at 1.75, O at 1.76, O at 1.82 Å", "the_host_cells_atoms_by_number_of_bonds_in_r2scan": {"Al": {"4": 24, "5": 18, "6": 2}, "O": {"2": 4, "3": 58, "4": 4}}, "structure_before_relaxing_made_from_the_r2scan_host": {"lattice_angstrom": [[10.76, 0.053, -0.124], [0.053, 10.451, 0.085], [-0.123, 0.085, 10.452]], "positions_angstrom": {"Al1": [5.57, 2.21, 2.63], "Al2": [6.56, 7.58, 10.44], "Al3": [8.26, 2.24, 7.97], "Al4": [1.29, 0.27, 4.81], "Al5": [3.82, 8.8, 1.04], "Al6": [1.55, 2.89, 6.32], "Al7": [4.74, 8.93, 8.48], "Al8": [1.46, 7.59, 5.53], "Al9": [5.71, 5.03, 8.74], "Al10": [4.79, 2.95, 6.31], "Al11": [0.52, 2.79, 3.82], "Al12": [7.01, 4.79, 1.19], "Al13": [9.42, 7.19, 7.05], "Al14": [5.37, 8.27, 4.06], "Al15": [2.75, 3.85, 2.06], "Al16": [10.48, 10.25, 8.64], "Al17": [10.44, 5.08, 5.86], "Al18": [2.83, 6.94, 2.74], "Al19": [4.54, 10.47, 5.92], "Al20": [7.46, 10.22, 8.78], "Al21": [10.41, 4.63, 1.31], "Al22": [8.62, 9.51, 6.16], "Al23": [3.4, 6.16, 10.21], "Al24": [3.14, 4.82, 4.74], "Al25": [3.12, 3.59, 9.37], "Al26": [5.78, 2.25, 10.0], "Al27": [2.93, 1.21, 8.31], "Al28": [8.92, 5.18, 9.27], "Al29": [6.13, 7.31, 6.44], "Al30": [8.54, 0.95, 3.16], "Al31": [6.01, 5.14, 3.85], "Al32": [3.06, 6.56, 7.48], "Al33": [6.32, 10.14, 1.97], "Al34": [1.05, 0.19, 1.58], "Al35": [1.97, 8.87, 8.66], "Al36": [7.49, 4.44, 6.65], "Al37": [0.41, 7.01, 9.93], "Al38": [7.26, 1.35, 5.45], "Al39": [3.32, 0.72, 3.01], "Al40": [8.61, 3.69, 3.66], "Al41": [7.81, 7.52, 2.64], "Al42": [0.09, 2.44, 9.64], "Al43": [0.0, 8.19, 3.4], "O44": [5.49, 1.46, 5.67], "O45": [1.37, 1.04, 3.14], "O46": [6.76, 8.82, 3.2], "O47": [6.01, 1.39, 1.1], "O48": [0.59, 1.65, 5.54], "O49": [2.71, 6.13, 5.79], "O50": [1.42, 7.17, 3.69], "O51": [3.29, 5.27, 3.04], "O52": [8.05, 2.66, 6.27], "O53": [7.42, 4.56, 4.71], "O54": [8.45, 0.11, 4.7], "O55": [7.04, 1.45, 9.08], "O56": [8.14, 3.91, 8.41], "O57": [0.55, 8.76, 9.71], "O58": [2.18, 8.19, 7.05], "O59": [5.66, 6.67, 4.78], "O60": [8.12, 8.06, 0.96], "O61": [2.06, 6.72, 9.09], "O62": [5.58, 8.93, 0.88], "O63": [3.78, 5.03, 8.49], "O64": [10.69, 9.37, 1.88], "O65": [9.83, 6.63, 8.74], "O66": [9.94, 9.14, 7.24], "O67": [5.09, 0.41, 3.1], "O68": [5.96, 3.98, 10.24], "O69": [1.73, 2.61, 9.02], "O70": [7.2, 2.04, 3.66], "O71": [0.63, 9.15, 4.82], "O72": [3.06, 0.19, 4.79], "O73": [4.6, 7.49, 7.51], "O74": [3.69, 2.42, 2.53], "O75": [8.96, 9.92, 9.63], "O76": [0.31, 1.04, 0.32], "O77": [3.44, 9.02, 9.66], "O78": [9.87, 1.58, 8.32], "O79": [6.56, 5.89, 7.41], "O80": [1.49, 0.12, 8.21], "O81": [6.68, 6.2, 2.35], "O82": [2.82, 10.17, 1.64], "O83": [3.09, 4.43, 0.42], "O84": [3.17, 2.38, 6.88], "O85": [5.46, 9.03, 5.64], "O86": [3.96, 8.22, 3.06], "O87": [7.87, 7.94, 6.38], "O88": [8.11, 0.08, 1.75], "O89": [8.69, 4.37, 1.95], "O90": [10.12, 4.03, 10.1], "O91": [0.2, 6.18, 1.0], "O92": [7.58, 5.92, 10.23], "O93": [5.14, 6.53, 10.01], "O94": [4.21, 10.43, 7.67], "O95": [2.98, 7.2, 1.03], "O96": [8.94, 5.47, 6.64], "O97": [10.19, 4.22, 4.36], "O98": [4.72, 4.14, 5.0], "O99": [0.75, 4.2, 7.04], "O100": [7.59, 0.22, 7.0], "O101": [0.03, 6.78, 6.06], "O102": [9.26, 7.51, 3.5], "O103": [5.93, 3.94, 2.46], "O104": [5.82, 3.59, 7.51], "O105": [4.11, 2.1, 9.4], "O106": [0.99, 3.67, 2.22], "O107": [6.44, 8.82, 8.99], "O108": [2.01, 3.51, 4.68], "O109": [9.7, 2.19, 3.15], "Au110": [9.18, 9.46, 0.87]}}, "gap_in_hse06_ev": 5.31, "gap_in_r2scan_ev": 4.22, "levels": [{"charges": "+1/0", "above_valence_edge_in_hse06_ev": 1.16, "below_conduction_edge_in_hse06_ev": 4.15, "above_valence_edge_in_r2scan_ev": 0.7}, {"charges": "0/−1", "above_valence_edge_in_hse06_ev": 2.26, "below_conduction_edge_in_hse06_ev": 3.05, "above_valence_edge_in_r2scan_ev": 1.49}, {"charges": "−1/−2", "above_valence_edge_in_hse06_ev": 2.75, "below_conduction_edge_in_hse06_ev": 2.57, "above_valence_edge_in_r2scan_ev": 1.86}], "vertical_levels": [{"from_charge": "+1", "to_charge": "0", "above_valence_edge_in_hse06_ev": 2.65, "below_conduction_edge_in_hse06_ev": 2.66}, {"from_charge": "0", "to_charge": "+1", "above_valence_edge_in_hse06_ev": -0.07, "below_conduction_edge_in_hse06_ev": 5.39, "notes_on_hse06": ["Here it lies within the valence band."]}, {"from_charge": "0", "to_charge": "−1", "above_valence_edge_in_hse06_ev": 4.31, "below_conduction_edge_in_hse06_ev": 1.0}, {"from_charge": "−1", "to_charge": "0", "above_valence_edge_in_hse06_ev": 0.74, "below_conduction_edge_in_hse06_ev": 4.57}, {"from_charge": "−1", "to_charge": "−2", "above_valence_edge_in_hse06_ev": 4.6, "below_conduction_edge_in_hse06_ev": 0.72}, {"from_charge": "−2", "to_charge": "−1", "above_valence_edge_in_hse06_ev": 0.99, "below_conduction_edge_in_hse06_ev": 4.32}], "u_by_charge_in_hse06_ev": {"0": 1.09, "−1": 0.49}, "states_in_hse06": [{"charge": "+1", "unpaired_electrons": 1, "carriers": "on or beside the defect", "lowest_of_the_charges_tried_at_fermi_levels": "below 1.16 eV", "formation_energy_in_r2scan_ev": 9.38, "correction_included_in_hse06_ev": 0.3, "bonds_of_the_added_Au": "O at 1.91, O at 2.00, O at 2.03, O at 2.08, O at 2.21 Å", "atoms_with_most_spin": [{"atom": "O60", "spin": 0.47, "from_the_added_atom_angstrom": 2.2, "bonds": "Al at 1.78, Al at 1.88, Au at 2.21 Å"}, {"atom": "Au110", "spin": 0.27}], "other_minima": [{"uncorrected_energy_over_this_in_hse06_ev": 0.15, "unpaired_electrons": 1}], "unpaired_electrons_tried_in_either_method": [1, 3], "starts": {"HSE06": 4, "r²SCAN": 17}, "largest_force_ev_per_angstrom": 0.023, "relaxed_positions_of_atoms_that_moved_over_0.15_angstrom": {"Al1": [5.64, 2.3, 2.53], "Al4": [1.43, 0.29, 4.9], "Al6": [1.48, 2.79, 6.68], "Al7": [4.66, 8.82, 8.54], "Al9": [6.12, 4.99, 8.89], "Al10": [4.77, 2.89, 6.57], "Al11": [0.54, 2.94, 3.74], "Al13": [9.5, 7.34, 7.06], "Al14": [5.49, 8.29, 3.95], "Al16": [10.65, 10.75, 7.55], "Al20": [7.37, 10.14, 8.64], "Al22": [8.42, 9.43, 5.95], "Al24": [3.01, 4.69, 4.87], "Al26": [5.68, 2.32, 9.84], "Al27": [2.96, 1.05, 8.37], "Al28": [8.98, 5.23, 8.92], "Al30": [8.63, 0.92, 3.01], "Al31": [5.87, 4.97, 4.16], "Al33": [6.37, 10.22, 1.8], "Al34": [1.16, 0.43, 1.75], "Al35": [1.8, 8.78, 8.88], "Al36": [7.62, 4.49, 6.54], "Al37": [0.31, 7.0, 10.12], "Al39": [3.49, 0.77, 3.09], "Al41": [7.95, 7.69, 2.4], "O45": [1.43, 1.23, 3.36], "O46": [6.84, 8.89, 3.04], "O48": [0.64, 1.23, 6.18], "O51": [3.25, 5.18, 3.18], "O52": [7.89, 2.69, 6.28], "O54": [8.37, 0.13, 4.56], "O56": [7.9, 3.91, 8.39], "O57": [0.47, 8.76, 10.17], "O58": [2.02, 8.13, 7.18], "O60": [8.27, 8.05, 0.68], "O61": [1.92, 6.88, 9.26], "O63": [3.37, 5.09, 8.45], "O64": [10.81, 9.66, 2.17], "O65": [9.89, 6.79, 8.73], "O66": [9.94, 9.25, 6.85], "O67": [5.24, 0.5, 3.06], "O68": [6.03, 3.97, 10.42], "O69": [1.63, 2.61, 8.78], "O70": [7.3, 2.13, 3.56], "O71": [0.81, 9.17, 4.83], "O75": [9.0, 9.87, 9.11], "O76": [0.44, 1.35, 0.51], "O78": [9.82, 1.76, 8.23], "O79": [6.38, 5.63, 7.17], "O80": [1.45, 0.03, 8.34], "O81": [6.8, 6.51, 1.73], "O82": [2.87, 10.25, 1.77], "O84": [3.17, 2.25, 6.96], "O88": [8.22, 0.12, 1.5], "O90": [10.09, 4.11, 9.96], "O91": [0.1, 6.16, 1.14], "O92": [7.52, 5.91, 9.82], "O93": [5.09, 6.48, 9.85], "O95": [3.11, 7.1, 1.1], "O96": [9.04, 5.47, 6.9], "O98": [4.65, 4.12, 5.26], "O100": [7.53, 0.19, 6.86], "O102": [9.28, 7.66, 3.44], "O103": [5.95, 4.11, 2.6], "O104": [5.42, 3.38, 8.1], "O105": [3.91, 1.97, 9.59], "O108": [1.88, 3.36, 4.9], "Au110": [9.77, 9.67, 0.45]}}, {"charge": "0", "unpaired_electrons": 0, "carriers": "on or beside the defect", "lowest_of_the_charges_tried_at_fermi_levels": "above 1.16 eV and below 2.26 eV", "formation_energy_in_r2scan_ev": 10.08, "bonds_of_the_added_Au": "O at 1.92, O at 1.98, O at 2.03, O at 2.15, O at 2.35 Å", "other_minima": [{"uncorrected_energy_over_this_in_hse06_ev": 0.24, "unpaired_electrons": 0}, {"uncorrected_energy_over_this_in_hse06_ev": 0.53, "unpaired_electrons": 2}], "unpaired_electrons_tried_in_either_method": [0, 2], "starts": {"HSE06": 4, "r²SCAN": 18}, "largest_force_ev_per_angstrom": 0.032, "relaxed_positions_of_atoms_that_moved_over_0.15_angstrom": {"Al1": [5.62, 2.35, 2.52], "Al10": [4.77, 2.89, 6.52], "Al16": [10.46, 10.17, 8.26], "Al20": [7.32, 10.21, 8.69], "Al22": [8.42, 9.46, 6.04], "Al26": [5.75, 2.37, 9.82], "Al31": [5.92, 4.97, 4.1], "Al33": [6.31, 10.28, 1.89], "Al34": [1.13, 0.24, 1.7], "Al36": [7.64, 4.47, 6.58], "Al41": [7.92, 7.75, 2.47], "O47": [5.91, 1.55, 0.98], "O57": [0.51, 8.73, 9.44], "O60": [8.33, 8.21, 0.8], "O64": [10.83, 9.49, 2.17], "O66": [9.9, 9.11, 6.92], "O67": [5.17, 0.55, 3.08], "O69": [1.66, 2.54, 9.16], "O70": [7.21, 2.2, 3.66], "O71": [0.8, 9.14, 4.86], "O75": [8.92, 9.79, 9.16], "O76": [0.18, 0.82, 0.36], "O79": [6.42, 5.65, 7.22], "O81": [6.76, 6.58, 1.79], "O88": [7.95, 0.26, 1.76], "O92": [7.59, 5.93, 10.04], "O98": [4.71, 4.1, 5.2], "O100": [7.44, 0.17, 6.91], "O103": [5.97, 4.15, 2.52], "O104": [5.65, 3.33, 7.93], "Au110": [9.65, 9.67, 0.53]}}, {"charge": "−1", "unpaired_electrons": 1, "carriers": "on or beside the defect", "lowest_of_the_charges_tried_at_fermi_levels": "above 2.26 eV and below 2.75 eV", "formation_energy_in_r2scan_ev": 11.57, "correction_included_in_hse06_ev": 0.0, "bonds_of_the_added_Au": "O at 2.00, O at 2.04, O at 2.25, O at 2.32, O at 2.43 Å", "atoms_with_most_spin": [{"atom": "Au110", "spin": 0.59}, {"atom": "O88", "spin": 0.1, "from_the_added_atom_angstrom": 2.2, "bonds": "Al at 1.69, Al at 1.80, Au at 2.25 Å"}], "unpaired_electrons_tried_in_either_method": [1], "starts": {"HSE06": 2, "r²SCAN": 18}, "largest_force_ev_per_angstrom": 0.019, "relaxed_positions_of_atoms_that_moved_over_0.15_angstrom": {"Al2": [6.42, 7.7, 10.44], "Al16": [10.41, 10.22, 8.37], "Al20": [7.33, 10.21, 8.66], "Al34": [1.14, 0.35, 1.69], "O45": [1.49, 1.17, 3.24], "O60": [7.95, 7.99, 0.89], "O64": [10.98, 9.51, 2.19], "O66": [9.96, 9.11, 7.01], "O71": [0.79, 9.15, 4.92], "O75": [8.87, 9.78, 9.21], "O76": [0.55, 1.31, 0.46], "O92": [7.51, 5.81, 10.15], "O100": [7.5, 0.17, 6.89], "O107": [6.3, 8.85, 8.96], "Au110": [9.69, 9.49, 0.61]}}, {"charge": "−2", "unpaired_electrons": 0, "carriers": "on or beside the defect", "lowest_of_the_charges_tried_at_fermi_levels": "above 2.75 eV", "formation_energy_in_r2scan_ev": 13.42, "correction_included_in_hse06_ev": 0.42, "bonds_of_the_added_Au": "O at 2.00, O at 2.06, O at 2.44 Å", "other_minima": [{"uncorrected_energy_over_this_in_hse06_ev": 0.31, "unpaired_electrons": 0}], "unpaired_electrons_tried_in_either_method": [0, 2], "starts": {"HSE06": 2, "r²SCAN": 15}, "largest_force_ev_per_angstrom": 0.039, "relaxed_positions_of_atoms_that_moved_over_0.15_angstrom": {"Al2": [6.31, 7.86, 10.47], "Al5": [3.68, 8.9, 0.86], "Al7": [4.66, 9.02, 8.3], "Al9": [5.93, 5.09, 8.91], "Al35": [1.92, 8.95, 8.54], "O47": [5.72, 1.38, 1.12], "O50": [1.4, 6.99, 3.76], "O60": [7.89, 7.96, 0.86], "O62": [5.4, 9.0, 0.92], "O64": [11.42, 9.01, 1.83], "O67": [5.09, 0.47, 3.25], "O68": [5.84, 3.94, 10.32], "O76": [0.58, 1.12, 0.29], "O82": [2.96, 10.3, 1.6], "O86": [3.86, 8.22, 3.32], "O88": [7.78, 0.32, 1.7], "O92": [7.53, 5.65, 10.13], "O94": [4.13, 10.5, 7.54], "O107": [6.27, 8.97, 8.99], "Au110": [9.52, 9.73, 1.47]}}]}